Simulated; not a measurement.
{"formula": "Cu4Zn3Al", "space_group": "I4/mmm", "property": "Bader charges", "method": {"name": "r²SCAN, with Bader's analysis of the density", "program": "our DFT code", "known_error": "In our tests on over 100 crystals, our DFT code's and VASP's mean charges of an element differed by 0.01 e in the median, and by about 0.3 e at most, in perchlorates, where our DFT code's match a calculation with all the electrons."}, "notes": ["A Bader charge is not an oxidation state: in a salt it's usually smaller, and in an alloy it also counts how the atoms share the space.", "Our own script averages the atoms' charges, and gives any maximum of the density on a bond between two like atoms of a non-metal or metalloid to those atoms.", "Electrons between the atoms, as in an electride, count as an atom's unless the density has a maximum there."], "structure": {"cell": {"a": 4.141, "c": 11.703}, "sites": [["Cu", "8g", 0, 0.5, 0.1252], ["Zn", "2a", 0, 0, 0], ["Zn", "4e", 0, 0, 0.25], ["Al", "2b", 0, 0, 0.5]], "relaxed_in": "r²SCAN", "starting_structure": "a calculated one from the Alexandria database"}, "values": {"mean_charges_e": {"Cu": -0.48, "Zn": 0.15, "Al": 1.48}, "mean_basin_volumes_Å3": {"Cu": 13.9, "Zn": 12.3, "Al": 8.0}}, "ground_state": {"method": "r²SCAN", "program": "our DFT code", "energy_above_hull_meV_per_atom": 18, "magnetic_order": "none"}, "run_times": {"this_property": ["Our DFT code, r²SCAN single point with Bader charges (8 atoms, 864 k-points): 30 s on 4 vCPUs (AMD EPYC)."]}}